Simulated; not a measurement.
{"formula": "YBiTeO6", "space_group": "P-31c", "property": "band gap", "method": {"name": "HSE06, without phonons or spin–orbit coupling, but for the values that name the coupling", "program": "dft", "known_error": "In our tests on 56 compounds of Tl, Pb or Bi, HSE06 without spin–orbit coupling missed the measured gap by 0.5 eV on average, and was usually too wide."}, "notes": ["The change that spin–orbit coupling makes to the gap is from HSE06 made self-consistent with it.", "In our tests on 16 gaps under 4 eV, HSE06 with the coupling was 0.2 eV narrower than measured on average, and it can be 1 eV narrower in an ionic crystal."], "structure": {"cell": {"a": 5.591, "c": 9.497}, "sites": [["Y", "2c", "1/3", "2/3", 0.25], ["Bi", "2b", 0, 0, 0], ["Te", "2d", "2/3", "1/3", 0.25], ["O", "12i", 0.0435, 0.3811, 0.6365]], "relaxed_in": "r²SCAN", "starting_structure": "a calculated one from the Alexandria database"}, "values": {"band_gap_eV": 3.46, "gap_type": "direct", "valence_top_at": "Γ", "conduction_bottom_at": "Γ", "least_direct_gap_eV": 3.46, "band_gap_with_spin_orbit_eV": 3.02, "least_direct_gap_with_spin_orbit_eV": 3.02}, "ground_state": {"method": "r²SCAN", "program": "dft", "energy_above_hull_meV_per_atom": 94, "band_gap_eV": 2.67, "band_gap_with_spin_orbit_eV": 2.29, "magnetic_order": "none"}, "run_times": {"this_property": ["HSE06 single point with band energies (18 atoms, 48 k-points, bands at 1 k-point): 52 s on 16 vCPUs (Intel Xeon).", "HSE06 single point (18 atoms, 18 k-points): 12 s on 16 vCPUs (AMD EPYC).", "HSE06+SOC single point (18 atoms, 18 k-points): 64 s on 16 vCPUs (AMD EPYC).", "Together these used 34 vCPU-minutes."]}}